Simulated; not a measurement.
{"formula": "Tl5At2Br3", "space_group": "C2/m", "property": "electric field gradients and quadrupole couplings", "method": {"name": "r²SCAN+rVV10", "program": "dft", "known_error": "In our tests on 74 crystals, 83 quadrupole couplings of various elements lay typically 10% from the measured ones, and within 25% four times in five, though small ones can be far off."}, "notes": ["The gradients are for atoms at rest. Vzz is the tensor's principal value of largest size. A coupling is the size of eQVzz/h, for the isotope's tabulated quadrupole moment Q (Stone, IAEA, INDC(NDS)-0833, 2021). A site's number counts its element's sites in the structure's order.", "Spin–orbit coupling is left out, which can move the gradients at and beside Tl and At. In our tests it moved some heavy elements' by next to nothing, and Bi's in Bi₂Se₃ by over half.", "The remaining notes are on the crystal's structure and ground state.", "Nearly all the compounds of At from which the hull is built are copies of like elements' compounds, so a missing competing phase is likelier than usual.", "Spin–orbit coupling, left out unless a result names it, is strong in At. In our r²SCAN tests it raised four astatides' formation energies by 0.2 eV per At atom, lowered KAtF₄'s by as much, and narrowed the astatides' gaps by up to 0.9 eV.", "Without spin–orbit coupling, the gap in r²SCAN+rVV10 of a halide of Tl or Pb is typically about 10% too narrow.", "With spin–orbit coupling a gap in r²SCAN+rVV10 is usually too narrow, so it needn't be nearer the real one than the gap without."], "structure": {"cell": {"a": 17.159, "b": 4.72, "c": 11.966, "beta": 126.11}, "sites": [["Tl", "2a", 0, 0, 0], ["Tl", "4i", 0.0936, 0, 0.4217], ["Tl", "4i", 0.2894, 0, 0.1969], ["At", "4i", 0.3445, 0, 0.7366], ["Br", "2d", 0, 0.5, 0.5], ["Br", "4i", 0.1175, 0, 0.8659]], "relaxed_in": "r²SCAN+rVV10", "starting_structure": "a guess, made by putting other elements into another crystal's structure, with its cell estimated from like compounds, by learned potentials and a fit to DFT's volumes"}, "values": {"sites": {"Tl1": {"Vzz_1e21_V_per_m2": -3.7, "asymmetry": 0.25}, "Tl2": {"Vzz_1e21_V_per_m2": -1.89, "asymmetry": 0.02}, "Tl3": {"Vzz_1e21_V_per_m2": 1.89, "asymmetry": 0.77}, "At": {"Vzz_1e21_V_per_m2": -4.78, "asymmetry": 0.16}, "Br1": {"Vzz_1e21_V_per_m2": -2.65, "asymmetry": 0.25, "Vzz_axis": "at 40° to its shortest bond (to Tl)", "isotope": "79Br", "quadrupole_coupling_size_MHz": 19.8, "highest_NQR_line_MHz": 10.0}, "Br2": {"Vzz_1e21_V_per_m2": -3.67, "asymmetry": 0.23, "Vzz_axis": "along b", "isotope": "79Br", "quadrupole_coupling_size_MHz": 27.4, "highest_NQR_line_MHz": 13.8}}}, "ground_state": {"method": "r²SCAN+rVV10", "program": "dft", "energy_above_hull_meV_per_atom": 39, "magnetic_order": "none"}, "notes_on_the_results": {"notes": ["By Löwdin's projections, Br1's p orbital along the axis of Vzz holds 1.80 electrons, and the two across it 1.77 each on average; Br2's p orbital along the axis of Vzz holds 1.82 electrons, and the two across it 1.77 each on average. These counts move charge from anions to cations, so they compare only between sites with like neighbours, and to about 0.03 electron. In our tests an imbalance of under 0.2 electron followed the gradient poorly.", "We haven't compared a gradient at Tl1, Tl2, Tl3 and At with measurement, so the known error doesn't cover it."]}, "run_times": {"this_property": ["r²SCAN+rVV10 single point with electric field gradients (10 atoms, 108 k-points): 15 s on 16 vCPUs (Intel Xeon).", "r²SCAN+rVV10 single point (10 atoms, 108 k-points): 19 s on 16 vCPUs (Intel Xeon).", "Together these used 9.1 vCPU-minutes."]}}